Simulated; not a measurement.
{"formula": "Sc4AuZnC2", "space_group": "P-6m2", "property": "plasma frequency and Fermi velocity", "method": {"name": "r²SCAN", "program": "The DFT code and BoltzTraP2 26.3.1", "known_error": "In our tests on 28 metals, its plasma frequencies missed the measured ones by 13% in the median and were mostly too high, most of all in the magnets Fe and FeSn, at 1.7 and 2.6 times the measured."}, "notes": ["BoltzTraP2 interpolated the bands from 5200 irreducible k-points. The sums over the Fermi surface are at 300 K, without spin–orbit coupling. The plasma frequency is Drude's, unscreened. All electrons are taken to have one mean free path λ, which isn't calculated. Correlations that make electrons heavier are left out.", "These are the figures of the magnetic order that is given, and can change much with that order.", "The remaining notes are on the crystal's structure and ground state.", "r²SCAN can give a metal moments that are too large, or that the real one lacks, and can choose the wrong order."], "values": {"plasma_frequency_eV": 3.12, "rms_fermi_velocity_1e5_m_per_s": 4.22, "resistivity_times_mean_free_path_1e-16_ohm_m2": 23.7, "lowest_plasma_frequency_eV": 1.59, "highest_plasma_frequency_eV": 3.65, "resistivity_times_mean_free_path_along_best_axis_1e-16_ohm_m2": 18.0, "resistivity_times_mean_free_path_along_worst_axis_1e-16_ohm_m2": 64.5, "spin_polarisation_of_current_percent": -24}, "structure": {"cell": {"a": 3.358, "c": 13.878}, "sites": [["Sc", "2g", 0, 0, 0.3334], ["Sc", "2h", "1/3", "2/3", 0.1575], ["Au", "1a", 0, 0, 0], ["Zn", "1d", "1/3", "2/3", 0.5], ["C", "2i", "2/3", "1/3", 0.2459]], "relaxed_in": "r²SCAN", "starting_structure": "a calculated one from the Open Quantum Materials Database"}, "ground_state": {"method": "r²SCAN", "program": "dft", "energy_above_hull_meV_per_atom": 92, "magnetic_order": "ferromagnetic"}, "notes_on_the_results": {"notes": ["The plasma frequency is 3.65 eV in the ab plane and 1.59 along c, with a root mean square of 3.12.", "The resistivity times λ is 18.0 × 10⁻¹⁶ Ω m² in the ab plane and 64.5 along c, with a harmonic mean of 23.7.", "The mean plasma frequency is 1.92 eV for the majority spin and 2.46 eV for the minority spin, which add in squares. In these sums the two spins have 0.10 and 0.26 states per eV and atom, with root-mean-square velocities of 4.98 and 3.90 × 10⁵ m/s. With one relaxation time, the current's spin polarisation is 24%, in favour of the minority spin."]}, "run_times": {"this_property": ["r²SCAN single point with band energies, 16 runs (8 atoms, 900 k-points, spin-polarised): from 17 s (bands at 300 k-points) to 96 s (bands at 1,040 k-points) on 16 vCPUs, summing to 11 min.", "BoltzTraP2, band interpolation and Boltzmann transport, 5 runs (8 atoms, 9 bands): from 8 s (72 irreducible k-points) to 57 s (1,897 irreducible k-points) on 4 vCPUs (AMD EPYC), summing to 98 s.", "BoltzTraP2, band interpolation and Boltzmann transport (8 atoms, 9 bands, 5,200 irreducible k-points): 3.0 min on 32 vCPUs (AMD EPYC).", "Together these used 4.6 vCPU-hours."]}}